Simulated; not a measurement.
{"formula": "Ca4NiO6", "space_group": "R-3c", "property": "point defect", "of": {"defect": "O vacancy"}, "method": {"name": "DD-RSH-CAM supercell at one k-point, with the atoms held where r²SCAN left them after a search in PBEsol, and corrected for its size", "program": "VASP 6.6.1, with our DFT code for the band gap and the permittivities, and pydefect 0.10.1 for the correction", "known_error": "Seven anion vacancies' levels were 0.2 eV from measured ones on average."}, "notes": ["Charges from +2 to 0 were calculated, in a supercell of 88 atoms whose images lie 11.1 Å apart. There, at one mean-value k-point, away from Γ, VASP relaxed six defect structures with PBEsol, and then, with r²SCAN, the best at each charge that the defect held. A relaxation stops, often at its first step in the second functional, once it is predicted to gain under 4 meV more in the first or 8 meV in the second, and that gain is counted. One that runs out of steps may have up to 50 meV left. The size correction (after Kumagai and Oba) uses a static permittivity of 15.2 to 16.2 by axis.", "VASP then ran DD-RSH-CAM on three of the defect's structures and on the perfect cell, with the atoms held. Those are the states that were stable in r²SCAN or might become so, and the hybrid hasn't tested any other charge. The valence-band top is the perfect cell's highest level, moved by r²SCAN's step from its k-point to the true top, and the gap of 4.3 eV is DD-RSH-CAM's by our DFT code. DD-RSH-CAM's share of exact exchange falls from 100% at short range to 20% at long range, which is the inverse of the crystal's electronic permittivity, and is half way between at 0.3 Å. Where a band edge is made of d levels whose shell isn't full, DD-RSH-CAM's gap can be far too wide: by 1 to 3 eV in the monoxides from MnO to NiO (Liu et al., 2020, J. Phys.: Condens. Matter 32, 015502). In our tests it is 0.7 eV too wide in TiO₂, whose shell is empty, and in LiCoO₂, whose cobalt has no moment, it is 6.5 eV where HSE06 gives 4.2.", "The host's Ni may turn high-spin beside a defect, which wasn't sought, so lower states may have been missed.", "The remaining notes are on the crystal's structure and ground state.", "The gap in r²SCAN is typically 20 to 30% too narrow, by our tests."], "caution": "Some of these results are doubtful; see the notes after them.", "structure": {"cell": {"a": 9.093, "c": 11.075}, "sites": [["Ca", "6a", 0, 0, 0.25], ["Ca", "18e", 0.3714, 0, 0.25], ["Ni", "6b", 0, 0, 0], ["O", "36f", 0.0296, 0.1846, 0.4006]], "relaxed_in": "r²SCAN", "starting_structure": "a guess, made by putting other elements into another crystal's structure, and relaxing or resizing it with learned potentials"}, "values": {"host_band_gap_eV": 4.25, "stable_charges": null, "transition_levels": [{"charges": "+1/0", "above_valence_band_eV": null, "below_conduction_band_eV": null}]}, "ground_state": {"method": "r²SCAN", "program": "our DFT code", "energy_above_hull_meV_per_atom": 0, "magnetic_order": "none"}, "notes_on_the_results": {"notes": ["As the Fermi level rises through the gap, the defect's charge seems to go from +1 to 0. (+1/0) isn't settled: at a charge of 0, a further electron may well be held like the one before it, but this method can't show by how much. It isn't known whether the defect can turn negative.", "Counting from the valence-band top, the study from r²SCAN's energies, in HSE06's gap of 3.0 eV, has (+2/+1) at 0.90 eV; (+1/0) at 2.21 eV. That puts (+2/+1) 2.14 eV and (+1/0) 0.83 eV below HSE06's conduction-band bottom.", "At a charge of +1, with one unpaired electron and 52% of the atoms' spin on eight Ni, its nearest Ni (at first 1.91 Å away) moves about 0.05 Å outwards, and its nearest Ca (at first 2.28 Å away) moves about 0.05 Å outwards.", "At a charge of +1, DD-RSH-CAM leaves a force of 1.4 eV/Å, net of any in the perfect cell, on an atom, so that state might gain up to some tenths of an eV by relaxing.", "At a charge of +1 the host's own atoms have taken moments in the hybrid, which the runs without spin lack. That can make it far too stable, so these levels and energies can't be trusted.", "These further numbers aren't settled. By DD-RSH-CAM's own states, at +2, +1 and 0, (+1/0) lies 1.68 eV inside the conduction band."]}, "run_times": {"this_property": ["Our DFT code, r²SCAN DFPT permittivity and Born charges with their ground state (22 atoms, 54 k-points, further k-points of its own for the field's response): 20 s on 16 vCPUs (AMD EPYC).", "Our DFT code, RPA@r²SCAN dielectric matrix at one q-point with its ground state (22 atoms, 4 k-points, 1,103 empty bands, 150 eV screening cutoff): 35 s on 16 vCPUs (Intel Xeon).", "Our DFT code, DD-RSH-CAM single point (22 atoms, 32 k-points): 47 s on 16 vCPUs (AMD EPYC).", "Our DFT code, r²SCAN single point (22 atoms, 32 k-points): 10 s on 4 vCPUs (Intel Xeon).", "Our DFT code, HSE06 single point (22 atoms, 32 k-points): 48 s on 16 vCPUs (Intel Xeon).", "Our DFT code, r²SCAN single point with band energies (22 atoms, 108 k-points, bands at 4 k-points): 24 s on 4 vCPUs (Intel Xeon).", "Our DFT code, r²SCAN DFPT Γ-point phonons, permittivity and Born charges with their ground state (22 atoms, 54 k-points, further k-points of its own for the field's response): 97 s on 16 vCPUs (Intel Xeon).", "pydefect, finite-size charge corrections, 8 runs: 2 to 4 s each on 4 vCPUs, summing to 21 s.", "Its runs, timed or not, include those on the perfect crystal, and the semilocal search for the defect's structures."]}}